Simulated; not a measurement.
{"formula": "InVBr2F", "space_group": "P4/mmm", "property": "electric field gradients and quadrupole couplings", "method": {"name": "r²SCAN+U (U = 1 eV on V)", "program": "dft", "known_error": "In our tests on 74 crystals, none a known magnet or with a U, 83 quadrupole couplings lay typically 10% from the measured ones, but small ones can be far off, and in four salts with nearly degenerate d orbitals Fe's Mössbauer splittings were mostly 1.6 to 3 times too large."}, "notes": ["The gradients are for atoms at rest. Vzz is the tensor's principal value of largest size. A coupling is the size of eQVzz/h, for the isotope's tabulated quadrupole moment Q (Stone, IAEA, INDC(NDS)-0833, 2021).", "Spin–orbit coupling is left out, which can move the gradients at and beside In. In our tests it moved some heavy elements' by next to nothing, and Bi's in Bi₂Se₃ by over half.", "The gradients are those of the magnetic state, whose order, uneven filling of the orbitals or slight distortion can give a site a gradient or an asymmetry that the structure's symmetry forbids. Where it makes a site's atoms differ, the largest is given. An NQR line leaves out the hyperfine field of that order, which would split it.", "The remaining notes are on the crystal's structure and ground state.", "In our tests on five chlorides and bromides, the gap in r²SCAN with a U was up to 1.5 eV too narrow. We have tested no fluoride, whose gap may be several eV too narrow.", "r²SCAN+U can choose the wrong magnetic order, or give one to a crystal that really has none."], "values": {"sites": {"In": {"Vzz_1e21_V_per_m2": -0.43, "asymmetry": 0.0, "isotope": "115In", "quadrupole_coupling_size_MHz": 7.97, "highest_NQR_line_MHz": 1.33}, "V": {"Vzz_1e21_V_per_m2": -7.66, "asymmetry": 0.0, "isotope": "51V", "quadrupole_coupling_size_MHz": 9.64, "highest_NQR_line_MHz": 2.06}, "Br": {"Vzz_1e21_V_per_m2": 14.7, "asymmetry": 0.6, "Vzz_axis": "at right angles to c (towards a neighbouring V)", "isotope": "79Br", "quadrupole_coupling_size_MHz": 110, "highest_NQR_line_MHz": 58.0}, "F": {"Vzz_1e21_V_per_m2": 9.46, "asymmetry": 0.0}}}, "structure": {"cell": {"a": 5.41, "c": 4.063}, "sites": [["In", "1a", 0, 0, 0], ["V", "1d", 0.5, 0.5, 0.5], ["Br", "2e", 0, 0.5, 0.5], ["F", "1c", 0.5, 0.5, 0]], "relaxed_in": "r²SCAN+U (U = 1 eV on V)", "starting_structure": "a calculated one from the Alexandria database"}, "ground_state": {"method": "r²SCAN+U", "program": "dft", "energy_above_hull_meV_per_atom": 96, "magnetic_order": "antiferromagnetic"}, "notes_on_the_results": {"notes": ["By Löwdin's projections, Br's p orbital along the axis of Vzz holds 1.76 electrons, and the two across it 1.83 each on average. These counts move charge from anions to cations, so they compare only between sites with like neighbours, and to about 0.03 electron. In our tests an imbalance of under 0.2 electron followed the gradient poorly."]}, "run_times": {"this_property": ["r²SCAN+U single point with electric field gradients (10 atoms, 192 k-points, spin-polarised): 27 s on 4 vCPUs (Intel Xeon).", "r²SCAN+U single point (10 atoms, 192 k-points, spin-polarised): 24 s on 4 vCPUs (Intel Xeon).", "Together these used 3.4 vCPU-minutes."]}}